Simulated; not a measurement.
{"formula": "Ca2Au4Zn3In", "space_group": "P-4m2", "property": "Bader charges", "method": {"name": "r²SCAN, with Bader's analysis of the density", "program": "our DFT code", "known_error": "In our tests on over 100 crystals, our DFT code's and VASP's mean charges of an element differed by 0.01 e in the median, and by about 0.3 e at most, in perchlorates, where our DFT code's match a calculation with all the electrons."}, "notes": ["Sites are numbered by element in the order of the structure's list, and are given only where an element's atoms differ by 0.05 e or more.", "A Bader charge is not an oxidation state: in a salt it's usually smaller, and in an alloy it also counts how the atoms share the space.", "Our own script averages the atoms' charges, and gives any maximum of the density on a bond between two like atoms of a non-metal or metalloid to those atoms.", "Electrons between the atoms, as in an electride, count as an atom's unless the density has a maximum there.", "The values leave out spin–orbit coupling."], "values": {"mean_charges_e": {"Ca": 1.48, "Au": -1.02, "Zn": 0.24, "In": 0.41}, "charges_of_unlike_sites_e": {"Au1": -0.74, "Au2": -0.74, "Au3": -1.3}, "mean_basin_volumes_Å3": {"Ca": 14.7, "Au": 27.4, "Zn": 16.0, "In": 21.1}}, "structure": {"cell": {"a": 4.263, "c": 11.436}, "sites": [["Ca", "2g", 0, 0.5, 0.2418], ["Au", "1a", 0, 0, 0], ["Au", "1b", 0.5, 0.5, 0], ["Au", "2g", 0, 0.5, 0.6524], ["Zn", "1c", 0.5, 0.5, 0.5], ["Zn", "2g", 0, 0.5, 0.8708], ["In", "1d", 0, 0, 0.5]], "relaxed_in": "r²SCAN", "starting_structure": "a calculated one from the Alexandria database"}, "ground_state": {"method": "r²SCAN", "program": "our DFT code", "energy_above_hull_meV_per_atom": 34, "magnetic_order": "none"}, "run_times": {"this_property": ["Our DFT code, r²SCAN single point with Bader charges (10 atoms, 384 k-points): 53 s on 4 vCPUs (AMD EPYC)."]}}